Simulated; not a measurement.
{"material": "amorphous SiO₂/largely crystalline HfO₂ with an oxide layer of 75% V and 25% Zr", "family": "dipole layers between amorphous silica and largely crystalline hafnia", "design": {"dopant": "Zr", "codopant": "V", "share": 75}, "added_cations_1e14_per_cm2": {"V": 5.44, "Zr": 1.81}, "method": "Learned potentials made this structure. NEP89 quenched the two films, and PET-MAD relaxed them, and then, with every mass set to 25 u, melted the middle of the stack at 5000 K, held it at 3200 K for 4.5 ps, cooled it to 1400 K in 9 ps and then to 100 K, and relaxed it. r²SCAN at 500 eV (PAW, Γ point, dipole correction) then relaxed it for up to 12 steps, towards 0.12 eV/Å. Atoms tagged 0 stayed where the potentials put them, and those tagged 2 moved as one body. The undoped stacks' and crystalline oxides' values were calculated beforehand in the DFT code, with the same PAW files. A threshold shift is the vacuum step of a blank, which is the same stack with a layer of HfO₂, less this stack's.", "check_against_measurements": "This method missed its check: for six elements, differences between mean shifts were 0.32 V off, where 0.25 was allowed and predicting no change gives 0.44. That supports a large change's direction, and not its size. The other quantities are unchecked. No measured shift was compared for V. No measured shift was compared for Zr.", "limits": "There is no silicon channel, gate metal or fixed charge, and the layer was put at the interface by hand. The potentials have no explicit long-range electrostatics. PET-MAD's energies favour large dipoles more than r²SCAN's do, so it probably exaggerates differences between layers. The slab's free faces can set its gap. The melt's height is fixed by an assumed volume for each oxide, which the added thickness mostly repeats.", "note": "This is one small glass. Its step scatters from glass to glass by 0.6 to 1.2 V, depending on the layer, so only the mean of many is a prediction. A state's shares are as the DFT code divides it among the atoms, and another division would give other shares.", "zero_of_the_shifts": "The blank only adds HfO₂ to HfO₂, which should shift nothing, yet its vacuum step lies 0.26 ± 0.05 V from that of the stack with no layer, for an unknown cause. So the zero of these shifts is unsure by about that much, and those from the blank were mostly more negative than the measured ones. This layer's mean shift is negative from the blank and positive from the stack with no layer, so the calculation doesn't show which way it moves a threshold.", "threshold_shift_of_all_cells_V": {"mean": -0.141, "standard_error": 0.065, "cells": 125, "mean_from_the_stack_with_no_layer": 0.126}, "r2SCAN": {"vacuum_step_hafnia_less_silica_eV": 0.061, "slab_gap_eV": 1.395, "highest_filled_state_shares": {"O": 0.94, "Si": 0.0, "Hf": 0.05, "Zr": 0.0, "V": 0.01}, "lowest_empty_state_shares": {"O": 0.27, "Si": 0.01, "Hf": 0.0, "Zr": 0.0, "V": 0.72}, "threshold_shift_V": -1.678, "largest_force_left_eV_per_angstrom": 0.113, "dopants": {"V": {"effective_coordination_number": 3.86, "oxygen_bond_angstrom": 1.727, "share_of_its_oxygens_on_Si": 0.23, "share_of_its_oxygens_on_Hf": 0.5}, "Zr": {"effective_coordination_number": 5.19, "oxygen_bond_angstrom": 2.071, "share_of_its_oxygens_on_Si": 0.0, "share_of_its_oxygens_on_Hf": 0.82}}, "Si_O_Si_bridges": 45, "oxygens_on_one_Si": 6, "O_O_bonds": 0}, "structure_from_the_learned_potentials": {"cell_angstrom": [10.5, 10.5, 30.0], "elements": "O O O O Si O Si O O O O O Si O O Si Si Si O Si Si O O O Si O Si O O Si O O O Si O O O O O Si Si O O Si O O O O O Si Si O O O O O O Si Si O Si O O O Si Si O O Si O O Si O O Hf Hf O O O O O O O O O Hf Hf O Hf O Hf Hf Hf Hf O O Hf O Hf O O O O O O O O Hf Hf O Hf Hf Hf O O O Hf O O O O O O Hf O Hf O O O O O O Hf Hf O O O Hf O O O O Hf Hf O O O O O Zr O O O Zr V O O V V O O O O V O O O V V O O", "tags": "101100001101111010111001000011101101111100010001011101000000111001010010112112121122211212111222212212111212222211222221211211111212212111122212111111111111111111111111111", "positions_angstrom": [[5.602, 7.27, 10.25], [8.443, 6.073, 7.917], [5.875, 4.139, 11.716], [7.594, 6.923, 12.191], [9.724, 2.888, 8.398], [2.887, 0.908, 8.103], [4.263, 3.494, 7.07], [10.034, 6.24, 5.907], [0.764, 9.219, 10.197], [2.2, 2.252, 13.086], [4.219, 4.968, 6.404], [9.987, 6.263, 10.557], [3.374, 1.836, 9.331], [3.761, 5.522, 10.672], [1.247, 4.735, 12.309], [7.697, 0.242, 5.928], [1.757, 1.291, 11.865], [8.454, 5.959, 6.284], [3.674, 4.35, 13.075], [2.171, 3.858, 13.396], [4.59, 5.082, 12.018], [3.634, 6.554, 8.265], [2.22, 6.694, 6.101], [2.208, 10.194, 11.984], [1.938, 1.7, 7.016], [7.77, 4.581, 5.693], [6.352, 8.117, 6.187], [4.83, 7.526, 6.043], [7.694, 4.922, 10.091], [6.039, 1.011, 10.331], [6.67, 2.43, 9.853], [3.028, 2.708, 6.314], [8.895, 8.784, 9.112], [9.018, 5.545, 9.388], [8.655, 2.882, 7.211], [9.36, 1.834, 9.587], [5.092, 6.485, 12.686], [9.939, 6.11, 13.209], [2.271, 2.003, 10.489], [9.246, 1.645, 11.192], [7.491, 9.409, 8.571], [9.236, 10.458, 5.484], [0.541, 7.594, 8.002], [1.93, 8.766, 11.213], [6.641, 9.567, 5.455], [3.904, 3.24, 8.663], [10.012, 4.357, 9.033], [8.58, 7.761, 14.759], [6.643, 8.289, 7.77], [4.037, 6.89, 9.818], [7.148, 3.62, 10.88], [6.088, 8.946, 12.317], [7.672, 0.173, 7.562], [1.354, 7.464, 12.033], [0.144, 10.117, 7.769], [0.609, 8.67, 5.6], [5.844, 3.1, 6.899], [0.024, 8.908, 8.85], [0.727, 7.261, 6.401], [7.322, 1.73, 5.376], [0.436, 6.11, 11.917], [0.162, 1.47, 11.878], [3.19, 8.175, 10.375], [1.306, 0.767, 5.844], [0.179, 10.134, 6.139], [6.08, 7.427, 11.814], [0.671, 2.4, 7.817], [1.975, 4.039, 15.012], [3.73, 6.478, 6.668], [7.495, 7.1, 5.642], [4.506, 0.928, 9.981], [7.357, 3.101, 6.282], [8.01, 6.68, 19.69], [2.143, 2.015, 20.363], [7.399, 7.157, 24.196], [1.122, 3.738, 20.558], [9.658, 2.238, 18.147], [8.547, 1.907, 24.624], [9.093, 9.8, 16.294], [8.873, 3.658, 22.811], [4.408, 1.708, 16.962], [10.18, 8.733, 20.976], [3.297, 5.403, 24.622], [0.899, 3.654, 22.618], [0.86, 8.906, 24.577], [1.028, 0.138, 20.34], [3.559, 3.687, 16.513], [8.548, 8.905, 24.624], [6.376, 7.282, 20.572], [6.148, 3.659, 22.612], [3.675, 8.967, 19.275], [3.741, 1.715, 19.099], [1.167, 7.131, 20.507], [7.4, 3.657, 24.198], [3.303, 8.91, 24.621], [6.107, 8.908, 24.566], [4.739, 8.909, 23.091], [8.24, 3.849, 19.658], [9.991, 8.907, 23.102], [3.302, 1.907, 24.62], [10.422, 7.186, 18.853], [3.618, 3.657, 22.803], [7.628, 1.777, 21.141], [2.491, 0.071, 18.857], [2.178, 8.963, 20.733], [3.623, 7.158, 22.811], [2.408, 5.287, 20.675], [4.738, 1.909, 23.091], [7.402, 0.156, 24.197], [0.858, 1.908, 24.579], [9.99, 1.908, 23.103], [2.152, 3.656, 24.201], [6.315, 0.328, 20.465], [8.521, 0.228, 11.593], [8.872, 7.16, 22.806], [6.102, 5.408, 24.568], [2.152, 7.157, 24.202], [6.149, 7.156, 22.61], [0.901, 7.16, 22.617], [5.12, 5.654, 20.873], [3.622, 0.16, 22.804], [2.662, 7.189, 19.054], [6.685, 10.471, 16.505], [2.157, 0.156, 24.203], [10.161, 10.262, 18.953], [9.068, 8.659, 19.252], [7.604, 1.034, 18.848], [10.176, 1.997, 20.84], [4.814, 1.71, 20.83], [0.855, 5.411, 24.569], [5.204, 7.27, 18.871], [8.545, 5.41, 24.621], [4.736, 5.406, 23.093], [3.884, 5.572, 19.318], [6.106, 1.91, 24.565], [4.964, 8.925, 20.925], [10.292, 5.428, 20.937], [9.356, 5.386, 18.817], [9.415, 4.916, 16.893], [8.875, 0.157, 22.812], [0.901, 0.156, 22.622], [6.15, 0.156, 22.611], [8.525, 1.208, 16.856], [9.986, 5.41, 23.097], [8.371, 2.933, 11.735], [5.281, 3.966, 15.33], [7.531, 10.476, 14.125], [6.683, 10.125, 9.793], [7.326, 2.828, 16.452], [0.245, 3.357, 16.747], [0.607, 4.318, 18.742], [7.461, 9.106, 20.388], [7.543, 8.14, 17.535], [5.251, 7.152, 16.829], [7.114, 10.35, 12.593], [4.178, 8.954, 17.092], [4.058, 3.705, 18.608], [8.608, 2.226, 19.846], [6.839, 4.312, 15.859], [6.176, 8.06, 15.325], [7.646, 5.101, 14.413], [5.048, 0.073, 18.879], [6.083, 1.114, 11.99], [4.874, 0.07, 16.472], [9.806, 2.064, 15.619], [2.069, 2.672, 17.286], [4.508, 0.043, 14.943], [7.636, 8.917, 16.051], [8.364, 6.495, 13.721], [6.612, 5.503, 17.035], [3.844, 5.693, 17.004]]}, "structure_after_r2SCAN": {"cell_angstrom": [10.5, 10.5, 30.0], "elements": "O O O O Si O Si O O O O O Si O O Si Si Si O Si Si O O O Si O Si O O Si O O O Si O O O O O Si Si O O Si O O O O O Si Si O O O O O O Si Si O Si O O O Si Si O O Si O O Si O O Hf Hf O O O O O O O O O Hf Hf O Hf O Hf Hf Hf Hf O O Hf O Hf O O O O O O O O Hf Hf O Hf Hf Hf O O O Hf O O O O O O Hf O Hf O O O O O O Hf Hf O O O Hf O O O O Hf Hf O O O O O Zr O O O Zr V O O V V O O O O V O O O V V O O", "tags": "101100001101111010111001000011101101111100010001011101000000111001010010112112121122211212111222212212111212222211222221211211111212212111122212111111111111111111111111111", "positions_angstrom": [[5.56, 7.325, 10.204], [8.443, 6.073, 7.917], [5.836, 4.142, 11.694], [7.546, 6.972, 12.083], [9.724, 2.888, 8.398], [2.887, 0.908, 8.103], [4.263, 3.494, 7.07], [10.034, 6.24, 5.907], [0.757, 9.256, 10.187], [2.096, 2.325, 13.077], [4.219, 4.968, 6.404], [9.918, 6.313, 10.548], [3.374, 1.837, 9.329], [3.749, 5.531, 10.627], [1.12, 4.791, 12.211], [7.697, 0.242, 5.928], [1.738, 1.316, 11.871], [8.454, 5.959, 6.284], [3.587, 4.366, 12.986], [2.058, 3.948, 13.294], [4.556, 5.098, 11.984], [3.634, 6.554, 8.265], [2.22, 6.694, 6.101], [2.193, 10.223, 11.991], [1.938, 1.7, 7.016], [7.77, 4.581, 5.693], [6.352, 8.117, 6.187], [4.83, 7.526, 6.043], [7.667, 4.911, 10.056], [6.029, 1.022, 10.289], [6.653, 2.443, 9.826], [3.028, 2.708, 6.314], [8.895, 8.784, 9.101], [9.002, 5.543, 9.39], [8.655, 2.882, 7.211], [9.33, 1.838, 9.578], [5.046, 6.512, 12.631], [9.857, 6.272, 13.252], [2.301, 2.014, 10.505], [9.214, 1.663, 11.188], [7.491, 9.409, 8.571], [9.236, 10.458, 5.484], [0.541, 7.594, 8.002], [1.903, 8.794, 11.225], [6.641, 9.567, 5.455], [3.904, 3.24, 8.663], [10.012, 4.357, 9.033], [8.158, 7.975, 14.637], [6.643, 8.289, 7.77], [4.005, 6.914, 9.81], [7.116, 3.632, 10.869], [6.013, 8.981, 12.294], [7.672, 0.173, 7.562], [1.295, 7.514, 12.033], [0.144, 10.117, 7.769], [0.609, 8.67, 5.6], [5.844, 3.1, 6.899], [0.024, 8.908, 8.85], [0.727, 7.261, 6.401], [7.322, 1.73, 5.376], [0.322, 6.195, 11.944], [0.144, 1.458, 11.824], [3.144, 8.186, 10.37], [1.306, 0.767, 5.844], [0.179, 10.134, 6.139], [6.031, 7.461, 11.768], [0.671, 2.4, 7.817], [1.799, 4.276, 14.852], [3.73, 6.478, 6.668], [7.495, 7.1, 5.642], [4.512, 0.896, 9.912], [7.357, 3.101, 6.282], [7.288, 7.2, 19.614], [1.32, 2.506, 20.131], [6.607, 7.672, 24.024], [0.301, 4.245, 20.385], [9.152, 2.77, 18.209], [7.755, 2.422, 24.451], [8.64, 9.95, 16.283], [8.081, 4.173, 22.638], [3.815, 2.111, 16.734], [9.425, 9.293, 20.757], [2.505, 5.918, 24.449], [0.107, 4.169, 22.446], [0.068, 9.421, 24.404], [0.255, 0.627, 20.118], [3.225, 4.136, 16.387], [7.756, 9.42, 24.452], [5.615, 7.802, 20.441], [5.356, 4.174, 22.439], [2.938, 9.442, 19.062], [2.965, 2.225, 18.891], [0.414, 7.589, 20.301], [6.607, 4.172, 24.025], [2.511, 9.425, 24.448], [5.315, 9.423, 24.393], [3.947, 9.424, 22.918], [7.475, 4.375, 19.484], [9.199, 9.422, 22.929], [2.51, 2.422, 24.448], [9.64, 7.66, 18.664], [2.826, 4.172, 22.631], [6.773, 2.362, 21.079], [1.722, 0.541, 18.627], [1.4, 9.457, 20.495], [2.831, 7.672, 22.638], [1.649, 5.72, 20.46], [3.946, 2.424, 22.918], [6.61, 0.67, 24.025], [0.066, 2.423, 24.406], [9.198, 2.423, 22.93], [1.36, 4.17, 24.028], [5.519, 0.842, 20.329], [8.469, 0.274, 11.644], [8.079, 7.675, 22.633], [5.31, 5.923, 24.396], [1.36, 7.672, 24.029], [5.357, 7.67, 22.437], [0.109, 7.675, 22.445], [4.351, 6.165, 20.733], [2.83, 0.675, 22.632], [1.935, 7.649, 18.874], [6.263, 10.889, 16.428], [1.365, 0.671, 24.03], [9.325, 10.785, 18.658], [8.278, 9.103, 19.106], [6.922, 1.56, 18.798], [9.356, 2.457, 20.738], [3.993, 2.182, 20.659], [0.062, 5.926, 24.397], [4.486, 7.737, 18.746], [7.753, 5.925, 24.448], [3.944, 5.921, 22.92], [3.19, 6.019, 19.157], [5.314, 2.425, 24.392], [4.177, 9.441, 20.741], [9.515, 5.938, 20.754], [8.507, 5.889, 18.573], [8.71, 5.216, 16.632], [8.083, 0.672, 22.639], [0.109, 0.671, 22.449], [5.358, 0.671, 22.439], [8.259, 1.408, 17.035], [9.194, 5.925, 22.924], [8.342, 2.951, 11.721], [5.073, 4.51, 15.448], [7.272, 10.608, 14.134], [6.704, 10.132, 9.797], [7.008, 3.142, 16.522], [-0.29, 3.745, 16.787], [-0.153, 4.964, 18.565], [6.674, 9.623, 20.207], [6.804, 8.549, 17.429], [4.885, 7.51, 16.748], [7.018, 10.386, 12.576], [3.724, 9.371, 16.906], [3.641, 4.156, 18.494], [7.784, 2.755, 19.817], [6.682, 4.688, 16.024], [5.744, 8.38, 15.161], [7.378, 5.333, 14.38], [4.308, 0.58, 18.692], [6.016, 1.143, 11.942], [4.403, 0.478, 16.34], [9.472, 2.236, 15.742], [1.612, 3.296, 17.332], [4.172, 0.414, 14.782], [7.086, 9.335, 15.92], [8.214, 6.638, 13.7], [6.324, 5.923, 17.222], [3.388, 6.138, 16.889]]}, "run_times": ["melt and quench of 2 cells with the learned potential PET-MAD, 64 runs (171 atoms): 2,370 to 6,006 s each on 4 vCPUs (AMD EPYC, Intel Xeon).", "r²SCAN relaxation, 128 runs (171 atoms): 114 to 1,258 s each on 16 vCPUs (AMD EPYC, Intel Xeon).", "HSE06 single point, 3 runs (171 atoms): 1,173 to 1,382 s each on 16 vCPUs (Intel Xeon)."]}